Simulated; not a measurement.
{"material": "amorphous Ta₀.₅Y₀.₅O₁.₂₂N₀.₅₂ on GaN", "family": "amorphous insulators on GaN and silicon carbide", "design": {"channel": "GaN", "host": "Ta", "guest": "Y", "share": 0.5, "nitrogen": 0.3}, "what": "one periodic stack of amorphous Ta₀.₅Y₀.₅O₁.₂₂N₀.₅₂ and GaN(0001), with two interfaces", "formula": "Ga120Ta19Y19H18N142O52", "method": "Quenched from the melt with the learned potential PET-MAD, and partly relaxed in r²SCAN with the channel's inner planes held. The barriers use this stack's line-up, HSE06 edges for the channel, and dielectric-dependent PBE0 edges for the vibrating glass. The channel is two mirrored halves, whose backs are capped with hydrogen and face each other across a gap.", "check_against_measurements": {"summary": "Barriers for holes were compared with 18 photoemission values from three groups, mostly of simple oxides on GaN. A change of insulator within one group's values was 0.63 eV off, against 1.03 eV for predicting no change, but among the metal oxides alone it was hardly better than predicting no change. Barriers for electrons failed the same check (1.6 eV off, no better than no change), and oxynitrides, the interface's own dipole and the other properties are unchecked.", "properties": {"barrier for holes": {"bar": "missed, with an error in a change of 0.63 eV, where 0.5 was allowed and predicting no change gives 1.03", "least_change_taken_as_resolved": "0.65 eV"}}, "failed": {"barrier for electrons": "an error in a change of 1.63 eV, against a bar of 0.50 and 1.60 for predicting no change"}}, "known_limit": "Against 12 measured cases on GaN and SiC, ten of this method's conduction edges were within about 0.8 eV, as often high as low. MgO's was about 3 eV too low, and that of an oxide of Al and Ti 1.5 eV too high. So a change in the barrier for electrons between insulators was no better than predicting none.", "caveats": ["By our own rule, a cell is partly crystallised if its cations' strongest Bragg peak is over half a perfect crystal's. Glassy ones have 0.15 to 0.4 of it, and some lie between.", "The hybrid's gaps of these glasses can miss those of real films by about 2 eV either way. Silica's is 9.9 eV against a measured 8.9 (Afanas'ev and Stesmans, 2000), and MgO's barriers on GaN are 2.3 eV for holes and 0.1 for electrons, against a measured 1.2 and 2.8 (Supardan and colleagues, 2019)."], "against_photoemission": "This very pair wasn't compared. In the check's Ta₂O₅ on GaN, the insulator's conduction edge over the channel's valence edge is 0.78 eV above one group's measured value, and the barrier for holes is 0.44 eV above one group's measured value. Nitrogen moves the valence edge, and this design may miss by another amount.", "quench_ps": 13.8, "partly_crystallised": false, "strongest_bragg_peak_of_the_cations": 0.265, "barriers_ev": {"electrons": 0.785, "holes": 0.215}, "r2scan_gap_at_one_k_point_ev": 1.966, "largest_force_left_ev_angstrom": 0.144, "structure_from_learned_potential": {"lattice_angstrom": [[9.567, 5.524, 0.0], [-9.567, 5.524, 0.0], [0.0, 0.0, 45.216]], "sites_fractional": [["Ga", 0.0062, 0.4982, 0.621], ["Ga", 0.1664, 0.8324, 0.618], ["Ga", 0.9989, 0.9994, 0.6216], ["Ga", 0.1713, 0.3282, 0.6196], ["Ga", 0.333, 0.6721, 0.62], ["Ga", 0.3419, 0.168, 0.6219], ["Ga", 0.5032, 0.5039, 0.6216], ["Ga", 0.6667, 0.8336, 0.6235], ["Ga", 0.5034, 0.0002, 0.6221], ["Ga", 0.671, 0.3356, 0.6184], ["Ga", 0.836, 0.664, 0.6143], ["Ga", 0.843, 0.1728, 0.6219], ["N", 0.1657, 0.6658, 0.6055], ["N", 0.3373, 0.9994, 0.6068], ["N", 0.1707, 0.161, 0.6066], ["N", 0.3352, 0.502, 0.6074], ["N", 0.5047, 0.8367, 0.6065], ["N", 0.5031, 0.3377, 0.6063], ["N", 0.668, 0.67, 0.6061], ["N", 0.8324, 0.0003, 0.6078], ["N", 0.6716, 0.167, 0.6076], ["N", 0.8401, 0.4962, 0.6047], ["N", 0.0016, 0.8362, 0.6049], ["N", 0.0065, 0.3332, 0.6057], ["Ga", 0.1662, 0.6659, 0.5626], ["Ga", 0.3347, 0.0006, 0.5634], ["Ga", 0.1672, 0.1653, 0.5634], ["Ga", 0.3336, 0.5002, 0.5636], ["Ga", 0.5014, 0.8345, 0.5635], ["Ga", 0.4998, 0.334, 0.5632], ["Ga", 0.6654, 0.6676, 0.5629], ["Ga", 0.8327, 0.9996, 0.5641], ["Ga", 0.6675, 0.1659, 0.5637], ["Ga", 0.8347, 0.4984, 0.562], ["Ga", 0.001, 0.8351, 0.5622], ["Ga", 0.0005, 0.333, 0.563], ["N", 0.0, 0.5, 0.5489], ["N", 0.1667, 0.8333, 0.5489], ["N", 0.0, 0.0, 0.5489], ["N", 0.1667, 0.3333, 0.5489], ["N", 0.3333, 0.6667, 0.5489], ["N", 0.3333, 0.1667, 0.5489], ["N", 0.5, 0.5, 0.5489], ["N", 0.6667, 0.8333, 0.5489], ["N", 0.5, 0.0, 0.5489], ["N", 0.6667, 0.3333, 0.5489], ["N", 0.8333, 0.6667, 0.5489], ["N", 0.8333, 0.1667, 0.5489], ["Ga", 0.0, 0.5, 0.5056], ["Ga", 0.1667, 0.8333, 0.5056], ["Ga", 0.0, 0.0, 0.5056], ["Ga", 0.1667, 0.3333, 0.5056], ["Ga", 0.3333, 0.6667, 0.5056], ["Ga", 0.3333, 0.1667, 0.5056], ["Ga", 0.5, 0.5, 0.5056], ["Ga", 0.6667, 0.8333, 0.5056], ["Ga", 0.5, 0.0, 0.5056], ["Ga", 0.6667, 0.3333, 0.5056], ["Ga", 0.8333, 0.6667, 0.5056], ["Ga", 0.8333, 0.1667, 0.5056], ["N", 0.1667, 0.6667, 0.4915], ["N", 0.3333, 1.0, 0.4915], ["N", 0.1667, 0.1667, 0.4915], ["N", 0.3333, 0.5, 0.4915], ["N", 0.5, 0.8333, 0.4915], ["N", 0.5, 0.3333, 0.4915], ["N", 0.6667, 0.6667, 0.4915], ["N", 0.8333, 1.0, 0.4915], ["N", 0.6667, 0.1667, 0.4915], ["N", 0.8333, 0.5, 0.4915], ["N", 0.0, 0.8333, 0.4915], ["N", 1.0, 0.3333, 0.4915], ["Ga", 0.1667, 0.6667, 0.4482], ["Ga", 0.3333, 1.0, 0.4482], ["Ga", 0.1667, 0.1667, 0.4482], ["Ga", 0.3333, 0.5, 0.4482], ["Ga", 0.5, 0.8333, 0.4482], ["Ga", 0.5, 0.3333, 0.4482], ["Ga", 0.6667, 0.6667, 0.4482], ["Ga", 0.8333, 1.0, 0.4482], ["Ga", 0.6667, 0.1667, 0.4482], ["Ga", 0.8333, 0.5, 0.4482], ["Ga", 0.0, 0.8333, 0.4482], ["Ga", 1.0, 0.3333, 0.4482], ["N", 0.0, 0.5, 0.434], ["N", 0.1667, 0.8333, 0.434], ["N", 0.0, 0.0, 0.434], ["N", 0.1667, 0.3333, 0.434], ["N", 0.3333, 0.6667, 0.434], ["N", 0.3333, 0.1667, 0.434], ["N", 0.5, 0.5, 0.434], ["N", 0.6667, 0.8333, 0.434], ["N", 0.5, 0.0, 0.434], ["N", 0.6667, 0.3333, 0.434], ["N", 0.8333, 0.6667, 0.434], ["N", 0.8333, 0.1667, 0.434], ["Ga", 0.0, 0.5, 0.3908], ["Ga", 0.1667, 0.8333, 0.3908], ["Ga", 0.0, 0.0, 0.3908], ["Ga", 0.1667, 0.3333, 0.3908], ["Ga", 0.3333, 0.6667, 0.3908], ["Ga", 0.3333, 0.1667, 0.3908], ["Ga", 0.5, 0.5, 0.3908], ["Ga", 0.6667, 0.8333, 0.3908], ["Ga", 0.5, 0.0, 0.3908], ["Ga", 0.6667, 0.3333, 0.3908], ["Ga", 0.8333, 0.6667, 0.3908], ["Ga", 0.8333, 0.1667, 0.3908], ["N", 0.1667, 0.6667, 0.3766], ["N", 0.3333, 1.0, 0.3766], ["N", 0.1667, 0.1667, 0.3766], ["N", 0.3333, 0.5, 0.3766], ["N", 0.5, 0.8333, 0.3766], ["N", 0.5, 0.3333, 0.3766], ["N", 0.6667, 0.6667, 0.3766], ["N", 0.8333, 1.0, 0.3766], ["N", 0.6667, 0.1667, 0.3766], ["N", 0.8333, 0.5, 0.3766], ["N", 0.0, 0.8333, 0.3766], ["N", 1.0, 0.3333, 0.3766], ["H", 0.3333, 1.0, 0.354], ["H", 0.1667, 0.1667, 0.354], ["H", 0.3333, 0.5, 0.354], ["H", 0.5, 0.8333, 0.354], ["H", 0.6667, 0.6667, 0.354], ["H", 0.6667, 0.1667, 0.354], ["H", 0.8333, 0.5, 0.354], ["H", 0.0, 0.8333, 0.354], ["H", 1.0, 0.3333, 0.354], ["Ga", 0.993, 0.49, 0.9967], ["Ga", 0.1642, 0.8365, 0.9984], ["Ga", 0.993, 0.0005, 0.0001], ["Ga", 0.1678, 0.3311, 0.9984], ["Ga", 0.3292, 0.6654, 0.9994], ["Ga", 0.3307, 0.1625, 0.0034], ["Ga", 0.4984, 0.5021, 0.0019], ["Ga", 0.6593, 0.8297, 0.9997], ["Ga", 0.4987, 0.9983, 0.0025], ["Ga", 0.6612, 0.3323, 0.0023], ["Ga", 0.8322, 0.6684, 0.998], ["Ga", 0.8263, 0.1616, 0.0051], ["N", 0.1582, 0.6628, 0.0115], ["N", 0.3303, 0.9952, 0.0155], ["N", 0.1621, 0.1636, 0.0141], ["N", 0.3289, 0.5, 0.0141], ["N", 0.4946, 0.8297, 0.0148], ["N", 0.4963, 0.3334, 0.0154], ["N", 0.667, 0.6682, 0.0143], ["N", 0.8264, 0.9941, 0.0154], ["N", 0.6608, 0.1659, 0.0165], ["N", 0.833, 0.5006, 0.0129], ["N", 0.9981, 0.8353, 0.0132], ["N", 0.9996, 0.3301, 0.0136], ["Ga", 0.1653, 0.6661, 0.0562], ["Ga", 0.3325, 0.9985, 0.0581], ["Ga", 0.1654, 0.1664, 0.0575], ["Ga", 0.3325, 0.5001, 0.0573], ["Ga", 0.4995, 0.8323, 0.0577], ["Ga", 0.4999, 0.3337, 0.0583], ["Ga", 0.6677, 0.6674, 0.0573], ["Ga", 0.8325, 0.9981, 0.0582], ["Ga", 0.6653, 0.1665, 0.0589], ["Ga", 0.8345, 0.5012, 0.0567], ["Ga", 0.9999, 0.8335, 0.0568], ["Ga", 0.0015, 0.3345, 0.0572], ["N", 0.0, 0.5, 0.0716], ["N", 0.1667, 0.8333, 0.0716], ["N", 0.0, 0.0, 0.0716], ["N", 0.1667, 0.3333, 0.0716], ["N", 0.3333, 0.6667, 0.0716], ["N", 0.3333, 0.1667, 0.0716], ["N", 0.5, 0.5, 0.0716], ["N", 0.6667, 0.8333, 0.0716], ["N", 0.5, 0.0, 0.0716], ["N", 0.6667, 0.3333, 0.0716], ["N", 0.8333, 0.6667, 0.0716], ["N", 0.8333, 0.1667, 0.0716], ["Ga", 0.0, 0.5, 0.1149], ["Ga", 0.1667, 0.8333, 0.1149], ["Ga", 0.0, 0.0, 0.1149], ["Ga", 0.1667, 0.3333, 0.1149], ["Ga", 0.3333, 0.6667, 0.1149], ["Ga", 0.3333, 0.1667, 0.1149], ["Ga", 0.5, 0.5, 0.1149], ["Ga", 0.6667, 0.8333, 0.1149], ["Ga", 0.5, 0.0, 0.1149], ["Ga", 0.6667, 0.3333, 0.1149], ["Ga", 0.8333, 0.6667, 0.1149], ["Ga", 0.8333, 0.1667, 0.1149], ["N", 0.1667, 0.6667, 0.129], ["N", 0.3333, 1.0, 0.129], ["N", 0.1667, 0.1667, 0.129], ["N", 0.3333, 0.5, 0.129], ["N", 0.5, 0.8333, 0.129], ["N", 0.5, 0.3333, 0.129], ["N", 0.6667, 0.6667, 0.129], ["N", 0.8333, 1.0, 0.129], ["N", 0.6667, 0.1667, 0.129], ["N", 0.8333, 0.5, 0.129], ["N", 0.0, 0.8333, 0.129], ["N", 1.0, 0.3333, 0.129], ["Ga", 0.1667, 0.6667, 0.1723], ["Ga", 0.3333, 1.0, 0.1723], ["Ga", 0.1667, 0.1667, 0.1723], ["Ga", 0.3333, 0.5, 0.1723], ["Ga", 0.5, 0.8333, 0.1723], ["Ga", 0.5, 0.3333, 0.1723], ["Ga", 0.6667, 0.6667, 0.1723], ["Ga", 0.8333, 1.0, 0.1723], ["Ga", 0.6667, 0.1667, 0.1723], ["Ga", 0.8333, 0.5, 0.1723], ["Ga", 0.0, 0.8333, 0.1723], ["Ga", 1.0, 0.3333, 0.1723], ["N", 0.0, 0.5, 0.1865], ["N", 0.1667, 0.8333, 0.1865], ["N", 0.0, 0.0, 0.1865], ["N", 0.1667, 0.3333, 0.1865], ["N", 0.3333, 0.6667, 0.1865], ["N", 0.3333, 0.1667, 0.1865], ["N", 0.5, 0.5, 0.1865], ["N", 0.6667, 0.8333, 0.1865], ["N", 0.5, 0.0, 0.1865], ["N", 0.6667, 0.3333, 0.1865], ["N", 0.8333, 0.6667, 0.1865], ["N", 0.8333, 0.1667, 0.1865], ["Ga", 0.0, 0.5, 0.2298], ["Ga", 0.1667, 0.8333, 0.2298], ["Ga", 0.0, 0.0, 0.2298], ["Ga", 0.1667, 0.3333, 0.2298], ["Ga", 0.3333, 0.6667, 0.2298], ["Ga", 0.3333, 0.1667, 0.2298], ["Ga", 0.5, 0.5, 0.2298], ["Ga", 0.6667, 0.8333, 0.2298], ["Ga", 0.5, 0.0, 0.2298], ["Ga", 0.6667, 0.3333, 0.2298], ["Ga", 0.8333, 0.6667, 0.2298], ["Ga", 0.8333, 0.1667, 0.2298], ["N", 0.1667, 0.6667, 0.2439], ["N", 0.3333, 1.0, 0.2439], ["N", 0.1667, 0.1667, 0.2439], ["N", 0.3333, 0.5, 0.2439], ["N", 0.5, 0.8333, 0.2439], ["N", 0.5, 0.3333, 0.2439], ["N", 0.6667, 0.6667, 0.2439], ["N", 0.8333, 1.0, 0.2439], ["N", 0.6667, 0.1667, 0.2439], ["N", 0.8333, 0.5, 0.2439], ["N", 0.0, 0.8333, 0.2439], ["N", 1.0, 0.3333, 0.2439], ["H", 0.3333, 1.0, 0.2665], ["H", 0.1667, 0.1667, 0.2665], ["H", 0.3333, 0.5, 0.2665], ["H", 0.5, 0.8333, 0.2665], ["H", 0.6667, 0.6667, 0.2665], ["H", 0.6667, 0.1667, 0.2665], ["H", 0.8333, 0.5, 0.2665], ["H", 0.0, 0.8333, 0.2665], ["H", 1.0, 0.3333, 0.2665], ["O", 0.5069, 0.5074, 0.9617], ["N", 0.7355, 0.2938, 0.9001], ["Y", 0.3419, 0.9354, 0.8642], ["Ta", 0.9811, 0.8182, 0.6791], ["N", 0.3502, 0.7169, 0.6605], ["N", 0.4818, 0.3536, 0.852], ["Y", 0.2037, 0.1412, 0.6915], ["Y", 0.2388, 0.6925, 0.801], ["Y", 0.1371, 0.6593, 0.9304], ["Ta", 0.4508, 0.6614, 0.683], ["Ta", 0.799, 0.2928, 0.9405], ["O", 0.9974, 0.9714, 0.8227], ["Y", 0.5683, 0.4143, 0.7544], ["O", 0.3706, 0.172, 0.6621], ["O", 0.4888, 0.9889, 0.9604], ["N", 0.6382, 0.8361, 0.9574], ["N", 0.9772, 0.4446, 0.9531], ["N", 0.3896, 0.1406, 0.9033], ["O", 0.3478, 0.1527, 0.963], ["O", 0.2728, 0.3573, 0.8967], ["O", 0.1359, 0.5271, 0.8916], ["Ta", 0.8009, 0.0, 0.9362], ["O", 0.2684, 0.0474, 0.8352], ["O", 0.2256, 0.3771, 0.8353], ["Ta", 0.5539, 0.1788, 0.69], ["Ta", 0.5772, 0.7803, 0.7543], ["Ta", 0.6411, 0.5257, 0.838], ["O", 0.63, 0.974, 0.9087], ["O", 0.4909, 0.2018, 0.7778], ["N", 0.3817, 0.7668, 0.842], ["O", 0.2614, 0.9066, 0.7821], ["N", 0.5329, 0.541, 0.6645], ["O", 0.8399, 0.6917, 0.9575], ["Y", 0.9633, 0.6906, 0.7422], ["Y", 0.8887, 0.9212, 0.8637], ["Ta", 0.3291, 0.0942, 0.7549], ["O", 0.1666, 0.2894, 0.6601], ["O", 0.0397, 0.4774, 0.661], ["N", 0.5626, 0.1194, 0.858], ["Y", 0.8053, 0.0178, 0.6918], ["O", 0.7004, 0.8387, 0.795], ["Ta", 0.6789, 0.5175, 0.6796], ["N", 0.0283, 0.399, 0.7286], ["O", 0.7839, 0.1353, 0.9648], ["O", 0.8365, 0.2468, 0.8428], ["O", 0.0039, 0.6963, 0.902], ["O", 0.0642, 0.4928, 0.8261], ["N", 0.9791, 0.9761, 0.6641], ["Y", 0.0936, 0.3414, 0.9191], ["O", 0.2482, 0.5182, 0.7715], ["O", 0.1506, 0.0666, 0.7754], ["O", 0.6566, 0.4772, 0.8], ["Y", 0.6588, 0.6412, 0.9302], ["N", 0.8775, 0.1723, 0.9121], ["N", 0.708, 0.1846, 0.7113], ["O", 0.5372, 0.6371, 0.8392], ["O", 0.8025, 0.6867, 0.8555], ["Y", 0.3281, 0.5535, 0.8683], ["Y", 0.9663, 0.5825, 0.8614], ["O", 0.9572, 0.0101, 0.9586], ["Ta", 0.2221, 0.5713, 0.7332], ["N", 0.1723, 0.708, 0.7344], ["N", 0.3418, 0.8542, 0.9107], ["N", 0.4016, 0.0645, 0.7174], ["Y", 0.1575, 0.2829, 0.7545], ["Y", 0.2951, 0.8531, 0.6945], ["Ta", 0.3522, 0.0045, 0.9381], ["O", 0.0093, 0.1731, 0.8585], ["O", 0.1167, 0.7658, 0.8327], ["O", 0.6736, 0.3538, 0.6596], ["Y", 0.005, 0.8668, 0.9281], ["Y", 0.9085, 0.9672, 0.7779], ["O", 0.885, 0.1953, 0.6627], ["O", 0.5795, 0.3681, 0.7073], ["O", 0.7541, 0.9164, 0.7385], ["O", 0.584, 0.437, 0.909], ["Ta", 0.065, 0.3531, 0.685], ["N", 0.2662, 0.491, 0.6982], ["N", 0.1766, 0.8656, 0.9559], ["O", 0.0838, 0.9989, 0.8886], ["O", 0.9621, 0.7956, 0.7815], ["O", 0.5101, 0.0249, 0.6636], ["O", 0.3291, 0.6823, 0.9578], ["O", 0.5662, 0.6117, 0.7537], ["O", 0.4799, 0.67, 0.9065], ["Ta", 0.4796, 0.809, 0.9306], ["O", 0.8089, 0.6738, 0.7058], ["O", 0.4672, 0.8016, 0.7865], ["N", 0.7964, 0.4624, 0.747], ["O", 0.1942, 0.3259, 0.9583], ["Ta", 0.8276, 0.314, 0.7423], ["O", 0.8087, 0.8609, 0.9106], ["Y", 0.6594, 0.2602, 0.8137], ["Ta", 0.5612, 0.8106, 0.8265], ["Ta", 0.7301, 0.1363, 0.8767], ["O", 0.6664, 0.3143, 0.9616], ["O", 0.8438, 0.6391, 0.6545], ["Ta", 0.0309, 0.3011, 0.8277], ["O", 0.7771, 0.2282, 0.7799], ["O", 0.6982, 0.9516, 0.8516], ["O", 0.1388, 0.8197, 0.659], ["O", 0.0329, 0.174, 0.713], ["O", 0.0064, 0.2039, 0.792], ["O", 0.6496, 0.8318, 0.6658], ["N", 0.091, 0.9008, 0.7129], ["Ta", 0.5569, 0.2841, 0.8833], ["Ta", 0.1275, 0.9167, 0.8081], ["N", 0.4507, 0.7525, 0.7211], ["Y", 0.3785, 0.3255, 0.9354], ["Y", 0.2268, 0.1922, 0.8622], ["N", 0.3283, 0.254, 0.7389], ["O", 0.745, 0.4293, 0.8504]]}, "structure_after_r2scan": {"lattice_angstrom": [[9.567, 5.524, 0.0], [-9.567, 5.524, 0.0], [0.0, 0.0, 45.216]], "sites_fractional": [["Ga", 0.0064, 0.4981, 0.6211], ["Ga", 0.1667, 0.8319, 0.6184], ["Ga", 0.999, 0.9989, 0.6219], ["Ga", 0.1711, 0.328, 0.6198], ["Ga", 0.334, 0.6731, 0.6204], ["Ga", 0.3417, 0.1679, 0.6219], ["Ga", 0.5038, 0.5045, 0.6217], ["Ga", 0.667, 0.8341, 0.6233], ["Ga", 0.5042, 0.0009, 0.622], ["Ga", 0.6711, 0.3356, 0.6183], ["Ga", 0.8363, 0.664, 0.6146], ["Ga", 0.8431, 0.1726, 0.6217], ["N", 0.1663, 0.6657, 0.6056], ["N", 0.3375, 0.9992, 0.6069], ["N", 0.1707, 0.161, 0.6066], ["N", 0.3357, 0.5023, 0.6076], ["N", 0.5053, 0.8374, 0.6064], ["N", 0.5034, 0.3379, 0.6063], ["N", 0.669, 0.6703, 0.6061], ["N", 0.8332, 0.0005, 0.6076], ["N", 0.6721, 0.1676, 0.6074], ["N", 0.8405, 0.4963, 0.6047], ["N", 0.0022, 0.8357, 0.6049], ["N", 0.0071, 0.3336, 0.6057], ["Ga", 0.1663, 0.666, 0.5628], ["Ga", 0.3346, 0.0005, 0.5636], ["Ga", 0.1671, 0.1653, 0.5636], ["Ga", 0.3336, 0.5003, 0.5638], ["Ga", 0.5014, 0.8346, 0.5636], ["Ga", 0.4997, 0.3341, 0.5633], ["Ga", 0.6655, 0.6677, 0.563], ["Ga", 0.8328, 0.9996, 0.5641], ["Ga", 0.6675, 0.166, 0.5637], ["Ga", 0.8348, 0.4985, 0.5621], ["Ga", 0.0011, 0.8352, 0.5623], ["Ga", 0.0006, 0.3332, 0.5631], ["N", 0.0, 0.5, 0.5489], ["N", 0.1667, 0.8333, 0.5489], ["N", 0.0, 0.0, 0.5489], ["N", 0.1667, 0.3333, 0.5489], ["N", 0.3333, 0.6667, 0.5489], ["N", 0.3333, 0.1667, 0.5489], ["N", 0.5, 0.5, 0.5489], ["N", 0.6667, 0.8333, 0.5489], ["N", 0.5, 0.0, 0.5489], ["N", 0.6667, 0.3333, 0.5489], ["N", 0.8333, 0.6667, 0.5489], ["N", 0.8333, 0.1667, 0.5489], ["Ga", 0.0, 0.5, 0.5056], ["Ga", 0.1667, 0.8333, 0.5056], ["Ga", 0.0, 0.0, 0.5056], ["Ga", 0.1667, 0.3333, 0.5056], ["Ga", 0.3333, 0.6667, 0.5056], ["Ga", 0.3333, 0.1667, 0.5056], ["Ga", 0.5, 0.5, 0.5056], ["Ga", 0.6667, 0.8333, 0.5056], ["Ga", 0.5, 0.0, 0.5056], ["Ga", 0.6667, 0.3333, 0.5056], ["Ga", 0.8333, 0.6667, 0.5056], ["Ga", 0.8333, 0.1667, 0.5056], ["N", 0.1667, 0.6667, 0.4915], ["N", 0.3333, 1.0, 0.4915], ["N", 0.1667, 0.1667, 0.4915], ["N", 0.3333, 0.5, 0.4915], ["N", 0.5, 0.8333, 0.4915], ["N", 0.5, 0.3333, 0.4915], ["N", 0.6667, 0.6667, 0.4915], ["N", 0.8333, 1.0, 0.4915], ["N", 0.6667, 0.1667, 0.4915], ["N", 0.8333, 0.5, 0.4915], ["N", 0.0, 0.8333, 0.4915], ["N", 1.0, 0.3333, 0.4915], ["Ga", 0.1667, 0.6667, 0.4482], ["Ga", 0.3333, 1.0, 0.4482], ["Ga", 0.1667, 0.1667, 0.4482], ["Ga", 0.3333, 0.5, 0.4482], ["Ga", 0.5, 0.8333, 0.4482], ["Ga", 0.5, 0.3333, 0.4482], ["Ga", 0.6667, 0.6667, 0.4482], ["Ga", 0.8333, 1.0, 0.4482], ["Ga", 0.6667, 0.1667, 0.4482], ["Ga", 0.8333, 0.5, 0.4482], ["Ga", 0.0, 0.8333, 0.4482], ["Ga", 1.0, 0.3333, 0.4482], ["N", 0.0, 0.5, 0.434], ["N", 0.1667, 0.8333, 0.434], ["N", 0.0, 0.0, 0.434], ["N", 0.1667, 0.3333, 0.434], ["N", 0.3333, 0.6667, 0.434], ["N", 0.3333, 0.1667, 0.434], ["N", 0.5, 0.5, 0.434], ["N", 0.6667, 0.8333, 0.434], ["N", 0.5, 0.0, 0.434], ["N", 0.6667, 0.3333, 0.434], ["N", 0.8333, 0.6667, 0.434], ["N", 0.8333, 0.1667, 0.434], ["Ga", 0.0, 0.5, 0.3908], ["Ga", 0.1667, 0.8333, 0.3908], ["Ga", 0.0, 0.0, 0.3908], ["Ga", 0.1667, 0.3333, 0.3908], ["Ga", 0.3333, 0.6667, 0.3908], ["Ga", 0.3333, 0.1667, 0.3908], ["Ga", 0.5, 0.5, 0.3908], ["Ga", 0.6667, 0.8333, 0.3908], ["Ga", 0.5, 0.0, 0.3908], ["Ga", 0.6667, 0.3333, 0.3908], ["Ga", 0.8333, 0.6667, 0.3908], ["Ga", 0.8333, 0.1667, 0.3908], ["N", 0.1667, 0.6667, 0.3766], ["N", 0.3333, 1.0, 0.3766], ["N", 0.1667, 0.1667, 0.3766], ["N", 0.3333, 0.5, 0.3766], ["N", 0.5, 0.8333, 0.3766], ["N", 0.5, 0.3333, 0.3766], ["N", 0.6667, 0.6667, 0.3766], ["N", 0.8333, 1.0, 0.3766], ["N", 0.6667, 0.1667, 0.3766], ["N", 0.8333, 0.5, 0.3766], ["N", 0.0, 0.8333, 0.3766], ["N", 1.0, 0.3333, 0.3766], ["H", 0.3333, 1.0, 0.354], ["H", 0.1667, 0.1667, 0.354], ["H", 0.3333, 0.5, 0.354], ["H", 0.5, 0.8333, 0.354], ["H", 0.6667, 0.6667, 0.354], ["H", 0.6667, 0.1667, 0.354], ["H", 0.8333, 0.5, 0.354], ["H", 0.0, 0.8333, 0.354], ["H", 1.0, 0.3333, 0.354], ["Ga", 0.9923, 0.4902, 0.9963], ["Ga", 0.1645, 0.8381, 0.998], ["Ga", 0.9932, 0.0017, 0.9999], ["Ga", 0.1681, 0.3323, 0.9981], ["Ga", 0.3291, 0.6666, 0.999], ["Ga", 0.3309, 0.1636, 0.003], ["Ga", 0.4988, 0.5036, 0.0017], ["Ga", 0.6596, 0.8313, 0.9993], ["Ga", 0.4989, 0.9996, 0.0021], ["Ga", 0.6615, 0.3333, 0.0022], ["Ga", 0.8327, 0.6698, 0.9979], ["Ga", 0.8271, 0.1631, 0.0048], ["N", 0.158, 0.6636, 0.0114], ["N", 0.3311, 0.9967, 0.0154], ["N", 0.1625, 0.1646, 0.014], ["N", 0.3293, 0.5014, 0.014], ["N", 0.4945, 0.8309, 0.0146], ["N", 0.4964, 0.3344, 0.0153], ["N", 0.6676, 0.6698, 0.0142], ["N", 0.8268, 0.9956, 0.0153], ["N", 0.6613, 0.1668, 0.0163], ["N", 0.833, 0.5017, 0.0129], ["N", 0.9985, 0.8368, 0.0132], ["N", 1.0, 0.3312, 0.0136], ["Ga", 0.1651, 0.6662, 0.0559], ["Ga", 0.3326, 0.9987, 0.058], ["Ga", 0.1654, 0.1665, 0.0573], ["Ga", 0.3325, 0.5003, 0.0571], ["Ga", 0.4994, 0.8325, 0.0575], ["Ga", 0.4998, 0.3339, 0.0581], ["Ga", 0.6677, 0.6677, 0.0571], ["Ga", 0.8324, 0.9982, 0.058], ["Ga", 0.6652, 0.1665, 0.0587], ["Ga", 0.8346, 0.5014, 0.0566], ["Ga", 0.9999, 0.8337, 0.0566], ["Ga", 0.0015, 0.3346, 0.0571], ["N", 0.0, 0.5, 0.0716], ["N", 0.1667, 0.8333, 0.0716], ["N", 0.0, 0.0, 0.0716], ["N", 0.1667, 0.3333, 0.0716], ["N", 0.3333, 0.6667, 0.0716], ["N", 0.3333, 0.1667, 0.0716], ["N", 0.5, 0.5, 0.0716], ["N", 0.6667, 0.8333, 0.0716], ["N", 0.5, 0.0, 0.0716], ["N", 0.6667, 0.3333, 0.0716], ["N", 0.8333, 0.6667, 0.0716], ["N", 0.8333, 0.1667, 0.0716], ["Ga", 0.0, 0.5, 0.1149], ["Ga", 0.1667, 0.8333, 0.1149], ["Ga", 0.0, 0.0, 0.1149], ["Ga", 0.1667, 0.3333, 0.1149], ["Ga", 0.3333, 0.6667, 0.1149], ["Ga", 0.3333, 0.1667, 0.1149], ["Ga", 0.5, 0.5, 0.1149], ["Ga", 0.6667, 0.8333, 0.1149], ["Ga", 0.5, 0.0, 0.1149], ["Ga", 0.6667, 0.3333, 0.1149], ["Ga", 0.8333, 0.6667, 0.1149], ["Ga", 0.8333, 0.1667, 0.1149], ["N", 0.1667, 0.6667, 0.129], ["N", 0.3333, 1.0, 0.129], ["N", 0.1667, 0.1667, 0.129], ["N", 0.3333, 0.5, 0.129], ["N", 0.5, 0.8333, 0.129], ["N", 0.5, 0.3333, 0.129], ["N", 0.6667, 0.6667, 0.129], ["N", 0.8333, 1.0, 0.129], ["N", 0.6667, 0.1667, 0.129], ["N", 0.8333, 0.5, 0.129], ["N", 0.0, 0.8333, 0.129], ["N", 1.0, 0.3333, 0.129], ["Ga", 0.1667, 0.6667, 0.1723], ["Ga", 0.3333, 1.0, 0.1723], ["Ga", 0.1667, 0.1667, 0.1723], ["Ga", 0.3333, 0.5, 0.1723], ["Ga", 0.5, 0.8333, 0.1723], ["Ga", 0.5, 0.3333, 0.1723], ["Ga", 0.6667, 0.6667, 0.1723], ["Ga", 0.8333, 1.0, 0.1723], ["Ga", 0.6667, 0.1667, 0.1723], ["Ga", 0.8333, 0.5, 0.1723], ["Ga", 0.0, 0.8333, 0.1723], ["Ga", 1.0, 0.3333, 0.1723], ["N", 0.0, 0.5, 0.1865], ["N", 0.1667, 0.8333, 0.1865], ["N", 0.0, 0.0, 0.1865], ["N", 0.1667, 0.3333, 0.1865], ["N", 0.3333, 0.6667, 0.1865], ["N", 0.3333, 0.1667, 0.1865], ["N", 0.5, 0.5, 0.1865], ["N", 0.6667, 0.8333, 0.1865], ["N", 0.5, 0.0, 0.1865], ["N", 0.6667, 0.3333, 0.1865], ["N", 0.8333, 0.6667, 0.1865], ["N", 0.8333, 0.1667, 0.1865], ["Ga", 0.0, 0.5, 0.2298], ["Ga", 0.1667, 0.8333, 0.2298], ["Ga", 0.0, 0.0, 0.2298], ["Ga", 0.1667, 0.3333, 0.2298], ["Ga", 0.3333, 0.6667, 0.2298], ["Ga", 0.3333, 0.1667, 0.2298], ["Ga", 0.5, 0.5, 0.2298], ["Ga", 0.6667, 0.8333, 0.2298], ["Ga", 0.5, 0.0, 0.2298], ["Ga", 0.6667, 0.3333, 0.2298], ["Ga", 0.8333, 0.6667, 0.2298], ["Ga", 0.8333, 0.1667, 0.2298], ["N", 0.1667, 0.6667, 0.2439], ["N", 0.3333, 1.0, 0.2439], ["N", 0.1667, 0.1667, 0.2439], ["N", 0.3333, 0.5, 0.2439], ["N", 0.5, 0.8333, 0.2439], ["N", 0.5, 0.3333, 0.2439], ["N", 0.6667, 0.6667, 0.2439], ["N", 0.8333, 1.0, 0.2439], ["N", 0.6667, 0.1667, 0.2439], ["N", 0.8333, 0.5, 0.2439], ["N", 0.0, 0.8333, 0.2439], ["N", 1.0, 0.3333, 0.2439], ["H", 0.3333, 1.0, 0.2665], ["H", 0.1667, 0.1667, 0.2665], ["H", 0.3333, 0.5, 0.2665], ["H", 0.5, 0.8333, 0.2665], ["H", 0.6667, 0.6667, 0.2665], ["H", 0.6667, 0.1667, 0.2665], ["H", 0.8333, 0.5, 0.2665], ["H", 0.0, 0.8333, 0.2665], ["H", 1.0, 0.3333, 0.2665], ["O", 0.5083, 0.5097, 0.9617], ["N", 0.7375, 0.2971, 0.8998], ["Y", 0.3417, 0.9392, 0.864], ["Ta", 0.9807, 0.817, 0.6793], ["N", 0.3503, 0.7203, 0.6607], ["N", 0.4809, 0.3605, 0.8534], ["Y", 0.2008, 0.1408, 0.6915], ["Y", 0.236, 0.6967, 0.7998], ["Y", 0.1357, 0.6602, 0.93], ["Ta", 0.4471, 0.6615, 0.6833], ["Ta", 0.7971, 0.2943, 0.9402], ["O", 0.996, 0.9766, 0.8225], ["Y", 0.5663, 0.4164, 0.7541], ["O", 0.3672, 0.1715, 0.6621], ["O", 0.4901, 0.992, 0.9602], ["N", 0.6377, 0.838, 0.9574], ["N", 0.9751, 0.4455, 0.9529], ["N", 0.3905, 0.1432, 0.9033], ["O", 0.3475, 0.1544, 0.9628], ["O", 0.2737, 0.3613, 0.8969], ["O", 0.1371, 0.5292, 0.8918], ["Ta", 0.801, 0.0009, 0.9359], ["O", 0.2679, 0.0525, 0.8351], ["O", 0.2273, 0.3846, 0.8354], ["Ta", 0.5539, 0.1804, 0.6902], ["Ta", 0.5765, 0.7823, 0.7538], ["Ta", 0.6404, 0.5297, 0.8382], ["O", 0.6303, 0.9744, 0.9086], ["O", 0.4906, 0.2034, 0.7777], ["N", 0.3804, 0.7704, 0.8416], ["O", 0.2622, 0.9131, 0.7821], ["N", 0.533, 0.543, 0.6643], ["O", 0.8413, 0.6942, 0.9576], ["Y", 0.9615, 0.6901, 0.743], ["Y", 0.8889, 0.9252, 0.8636], ["Ta", 0.3297, 0.0967, 0.7547], ["O", 0.1643, 0.2886, 0.66], ["O", 0.0369, 0.4775, 0.6611], ["N", 0.5641, 0.1253, 0.8577], ["Y", 0.8036, 0.0185, 0.6918], ["O", 0.6973, 0.8385, 0.7942], ["Ta", 0.6779, 0.5176, 0.6797], ["N", 0.0279, 0.3998, 0.7283], ["O", 0.7871, 0.139, 0.9645], ["O", 0.8369, 0.2503, 0.8424], ["O", 0.0069, 0.7018, 0.9014], ["O", 0.0608, 0.4975, 0.8255], ["N", 0.9806, 0.9754, 0.6641], ["Y", 0.0925, 0.3417, 0.9187], ["O", 0.2462, 0.5159, 0.7717], ["O", 0.1504, 0.0709, 0.775], ["O", 0.647, 0.4788, 0.8001], ["Y", 0.6604, 0.6424, 0.9301], ["N", 0.8754, 0.1697, 0.9112], ["N", 0.7116, 0.1907, 0.7109], ["O", 0.5382, 0.6418, 0.8394], ["O", 0.8052, 0.6911, 0.8551], ["Y", 0.3299, 0.5582, 0.8684], ["Y", 0.9646, 0.5889, 0.8605], ["O", 0.9569, 0.0114, 0.9586], ["Ta", 0.2193, 0.5698, 0.7338], ["N", 0.1729, 0.7081, 0.7376], ["N", 0.3412, 0.8561, 0.9108], ["N", 0.4028, 0.0648, 0.7175], ["Y", 0.1572, 0.2826, 0.7548], ["Y", 0.2916, 0.8519, 0.6961], ["Ta", 0.3524, 0.0058, 0.9378], ["O", 0.012, 0.1805, 0.8588], ["O", 0.1151, 0.7707, 0.8318], ["O", 0.6717, 0.3547, 0.6593], ["Y", 0.007, 0.8701, 0.9276], ["Y", 0.9059, 0.9711, 0.778], ["O", 0.8853, 0.1944, 0.6621], ["O", 0.5779, 0.3679, 0.7071], ["O", 0.7526, 0.9202, 0.7383], ["O", 0.5859, 0.438, 0.9098], ["Ta", 0.0636, 0.3538, 0.6851], ["N", 0.2634, 0.4916, 0.6977], ["N", 0.1767, 0.867, 0.9559], ["O", 0.0835, 0.0049, 0.8886], ["O", 0.9612, 0.8012, 0.7812], ["O", 0.516, 0.0317, 0.6632], ["O", 0.3284, 0.6837, 0.9577], ["O", 0.5668, 0.6143, 0.7515], ["O", 0.4813, 0.6726, 0.9066], ["Ta", 0.4798, 0.8113, 0.9304], ["O", 0.8086, 0.6728, 0.706], ["O", 0.4639, 0.7992, 0.7861], ["N", 0.7949, 0.4596, 0.7484], ["O", 0.1939, 0.3278, 0.9582], ["Ta", 0.8274, 0.313, 0.7427], ["O", 0.8098, 0.8614, 0.9105], ["Y", 0.6625, 0.2653, 0.8129], ["Ta", 0.5598, 0.8135, 0.826], ["Ta", 0.732, 0.1393, 0.8761], ["O", 0.6655, 0.3145, 0.9616], ["O", 0.8438, 0.6382, 0.6546], ["Ta", 0.0323, 0.3075, 0.8278], ["O", 0.7721, 0.2191, 0.7794], ["O", 0.6991, 0.9554, 0.8509], ["O", 0.1377, 0.8168, 0.6593], ["O", 0.0307, 0.1743, 0.7131], ["O", 0.0081, 0.2093, 0.7924], ["O", 0.6493, 0.8341, 0.6652], ["N", 0.0927, 0.8995, 0.713], ["Ta", 0.5578, 0.2863, 0.883], ["Ta", 0.1273, 0.9233, 0.808], ["N", 0.446, 0.7538, 0.721], ["Y", 0.3802, 0.3285, 0.9352], ["Y", 0.2286, 0.1991, 0.8621], ["N", 0.3297, 0.2569, 0.7386], ["O", 0.744, 0.4328, 0.8498]]}, "definitions": "The barrier for holes is the channel's valence edge less the insulator's, and that for electrons is the insulator's conduction edge less the channel's. By our own rule, the glass's valence edge passes over one filled level for every 20 anions, which in oxides usually puts it 0.2 to 0.7 eV under the highest, and with nitrogen can put it further. Its conduction edge passes over up to as many empty levels that are spread over fewer than ten atoms.", "run_times": ["r²SCAN and HSE06 on the channel's crystal (4 atoms): 11 s on 16 vCPUs (Intel Xeon).", "melt, quench and vibrations of the glass with PET-MAD, 6 runs (104 atoms): 2,292 to 4,140 s each on 4 vCPUs (AMD EPYC).", "r²SCAN relaxation of the glass in the DFT code, 6 runs (104 atoms): 187 to 1,964 s each on 16 vCPUs (AMD EPYC, Intel Xeon).", "levels of the glass in the DFT code, once with HSE06 and twice with dielectric-dependent PBE0, 6 runs (104 atoms): 296 to 959 s each on 16 vCPUs (AMD EPYC, Intel Xeon).", "melt and quench of the insulator on the channel with PET-MAD, 10 runs (280 atoms): 1,404 to 2,167 s each on 16 vCPUs (AMD EPYC).", "r²SCAN relaxation of the stack in the DFT code, 10 runs (370 atoms): 346 to 1,649 s each on 16 vCPUs (AMD EPYC, Intel Xeon)."]}